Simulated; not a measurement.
{"title": "On bare MgO(100), one Mg atom takes 2 Cl and then 1 PEt₃", "sort": "ligand addition", "process": "A model of a step in thermal atomic layer etching. Materials and reagents are varied systematically, so this pair needn't be a known or workable etch.", "surface": "bare MgO(100). The reacting atom is one of the top Mg atoms, chosen for its low coordination. It starts with 5 O as neighbours.", "notation": "Each energy is that of its equation's right side less the left, so it's negative where energy is released. What isn't in square brackets is a gas. PEt₃ is triethylphosphine.", "series": [{"series": "On oxides, a metal atom takes 2 Cl and then 1 PEt₃", "what_changes": "the surface", "here": "bare MgO(100)"}, {"series": "On the (100) face of a rock-salt oxide, a metal atom takes 2 Cl and then 1 PEt₃", "what_changes": "the compound", "here": "MgO"}, {"series": "On bare MgO(100), one Mg atom takes 2 Cl and then 1 of a neutral base", "what_changes": "the ligand", "here": "PEt₃"}, {"series": "On bare MgO(100), one Mg atom takes 2 Cl and then one PEt₃ after another", "what_changes": "their number", "here": 1}], "method": {"slab": "The slab was cut from the bulk crystal, with 3 planes, of which the lowest is held. Its back is bare and relaxed. For this record DFT relaxed all but the 32 held atoms of the slab's 96 (Mg₄₈O₄₈), in a periodic cell of 11.87 by 11.87 Å at 90° (1.41 nm²) that is 25 Å high.", "dft": "Plane-wave PAW DFT in our DFT code, with a cutoff of 570 eV (around which the plane waves fade out), the Γ point alone, Gaussian smearing of 0.02 eV and a dipole correction. Each gas is one molecule in a box, at the same cutoff. Structures were converged on r²SCAN+rVV10's own forces, to 0.03 eV/Å unless a doubt says otherwise, by our optimiser, in which a learned potential only chooses the next point. Each energy is then a single point with a search for lower electronic states, magnetic ones included. The values in HSE06-D3(BJ), rev-vdW-DF2, RPBE and ωB97M-V are such single points on r²SCAN+rVV10's structures, and not those methods' own minima or saddles. RPBE has no dispersion term, so can put a state that dispersion binds, as it does a large adsorbed molecule, far too high.", "search": "Each changed surface was searched with the potential PET-MAD-S 1.6, learned from r²SCAN without spin, with D3(BJ) added, in 528 to 768 relaxations from random starts, short hot dynamics, ligands placed anew, hops of anions and hops of protons. Only forms in which every ligand is whole and bonded to the reacting atom, and no other metal atom has moved by over 1.6 Å, were counted. Those counts include a deeper search, from new starts and with more moves of anions, for the surface with 2 Cl on its Mg atom and 2 H on its O atoms, the surface with 2 Cl and 1 PEt₃ on its Mg atom and 2 H on its O atoms and the surface without its Mg atom and with 2 H in its place. Some of its starts had the Cl and OH where other ligands' searches had put them. The vacancy was also searched without the limit on moves, which gained 0.1 eV at most. More starts were then made from these states' forms and their relatives' (with other ligands, or more or fewer, on this slab or a like one), and most were first relaxed and ranked with a second learned potential. Such a start led DFT to the given form of [the surface with 2 Cl and 1 PEt₃ on its Mg atom and 2 H on its O atoms]. This record's counts and times leave out that ranking, and the starts that weren't kept. Molecules' shapes and spins were searched with the learned potential OrbMol-v2. DFT relaxed the lowest one or few of each, and its own lowest is given. A lower form may exist.", "crystal": "The bulk crystal is MgO in the space group Fm-3m, relaxed in r²SCAN+rVV10, with a 8×8×8 mesh of k-points."}, "known_errors": ["This sort of step hasn't been checked against measurements on surfaces.", "A search with twice the effort and another seed led DFT to a form of one of the changed surfaces over 0.1 eV lower in 11 of 46 repeated cases (by up to 1.33 eV). Those repeats were made without any deeper search. On halides, slabs with 1.5 to 2.1 times the atoms changed 12 cases' energies by 0.076 eV on average (2.1% of their mean size), and by at most 0.22. VASP, on the same structures and where it found the same total moments, changed 26 cases' energies by 0.035 eV on average (1.3% of their mean size), and by at most 0.18. A finer k-mesh changed 24 cases' energies by 0.007 eV on average (0.2% of their mean size), and by at most 0.08.", "With two or more ligands on the atom, one search alone can miss a far lower form. ", "Molecules and crystals passed our check of the changes between like cases, against measured or tabulated enthalpies, which include the vibrations that these energies lack. r²SCAN+rVV10's mean errors, with their shares of the enthalpies' mean size, were 0.17 eV (5%) for 19 sublimations of halides, 0.10 eV (9%) for 13 gaseous dimers and adducts, 0.31 eV (33%) for 9 gas reactions that each exchange two to four F for Cl (half of it from InF₃ alone) and 0.33 eV (35%) for 4 reactions that form gaseous acetylacetonates. In the first two groups its values mostly lie above the enthalpies. On r²SCAN+rVV10's structures the four shares were 4, 8, 50 and 52% in HSE06-D3(BJ); 11, 10, 39 and 46% in rev-vdW-DF2; 43, 42, 41 and 53% in RPBE; 4, 5, 35 and 24% in ωB97M-V.", "Energies are electronic ones, extrapolated to no smearing, with no zero-point, thermal or entropy terms and no spin–orbit coupling. They hold for this slab and coverage, and the slab's size wasn't varied for this case.", "These are differences between minima. No barrier was calculated, nor any decomposition of the ligands, and each gas is the one written molecule, though some would condense or form larger ones."], "values": [{"quantity": "energy to take up the last ligand", "definition": "[the surface with 2 Cl on its Mg atom and 2 H on its O atoms] + PEt₃ → [the surface with 2 Cl and 1 PEt₃ on its Mg atom and 2 H on its O atoms]", "eV": {"r²SCAN+rVV10": -1.12, "HSE06-D3(BJ)": -1.43, "rev-vdW-DF2": -0.93, "RPBE": 0.28, "ωB97M-V": -1.18}, "agreement": "The 4 methods with dispersion agree on the sign, and span 0.50 eV, or 45% of r²SCAN+rVV10's value. RPBE, without dispersion, has the opposite sign to r²SCAN+rVV10."}, {"quantity": "energy for the atom to leave with its ligands", "definition": "[the surface with 2 Cl and 1 PEt₃ on its Mg atom and 2 H on its O atoms] → [the surface without its Mg atom and with 2 H in its place] + MgCl₂(PEt₃)", "eV": {"r²SCAN+rVV10": 3.26, "HSE06-D3(BJ)": 3.92, "rev-vdW-DF2": 2.79, "RPBE": 0.92, "ωB97M-V": 3.3}, "agreement": "The 4 methods with dispersion agree on the sign, and span 1.13 eV, or 35% of r²SCAN+rVV10's value. RPBE, without dispersion, has the same sign as r²SCAN+rVV10."}, {"quantity": "energy of the whole removal from this site", "definition": "[the starting surface] + 2 HCl + PEt₃ → [the surface without its Mg atom and with 2 H in its place] + MgCl₂(PEt₃)", "eV": {"r²SCAN+rVV10": -0.24, "HSE06-D3(BJ)": -0.07, "rev-vdW-DF2": -0.13, "RPBE": -0.14, "ωB97M-V": -0.13}, "agreement": "The 4 methods with dispersion agree on the sign, and span 0.17 eV, or 71% of r²SCAN+rVV10's value. RPBE, without dispersion, has the same sign as r²SCAN+rVV10."}, {"quantity": "energy of the whole removal from the bulk crystal", "definition": "[one Mg atom's share of the bulk crystal] + 2 HCl + PEt₃ → MgCl₂(PEt₃) + H₂O", "eV": {"r²SCAN+rVV10": 0.21, "HSE06-D3(BJ)": 0.29, "rev-vdW-DF2": 0.13, "RPBE": -0.36, "ωB97M-V": 0.26}, "agreement": "The 4 methods with dispersion agree on the sign, and span 0.16 eV, or 76% of r²SCAN+rVV10's value. RPBE, without dispersion, has the opposite sign to r²SCAN+rVV10."}], "notes": ["In the search for the surface with 2 Cl on its Mg atom and 2 H on its O atoms, the learned potential met a form 0.20 eV below its own lowest, in which a ligand was no longer bonded to the reacting atom, and which DFT didn't calculate. That form was passed over, so the state may be metastable.", "In the search for the surface with 2 Cl and 1 PEt₃ on its Mg atom and 2 H on its O atoms, the learned potential met a form 0.40 eV below the given one, in which a ligand was no longer bonded to the reacting atom, and which DFT didn't calculate. That form was passed over, so the state may be metastable."], "states": {"about": "All of these are r²SCAN+rVV10's, unless a key names another method. An atom's number is its place in the cell, and a bonded neighbour is any atom within about 1.3 times the sum of the covalent radii. A slab's gap and edges are those of the whole thin slab at its k-points, surface states and underside included, so they aren't the material's own. Where a molecule has no bound empty level, its LUMO is a state of its box. The dipole is the whole cell's, and is positive where its positive end is on top. Numbers differ from state to state. Positions are those of the reacting atom, its ligands and their bonded neighbours, or of the atoms around a vacancy, with the vacuum along +z.", "each": [{"state": "the starting surface", "formula": "Mg₄₈O₄₈", "bonded_neighbours_Å": {"Mg74": "O58 2.08, O90 2.10, O89 2.10, O85 2.10, O86 2.10"}, "bonds_that_tie_it_to_the_surface_Å": {"Mg74": [2.08, 2.1, 2.1, 2.1, 2.1]}, "bader_charges_e": {"Mg74": 1.74}, "gap_eV": {"r²SCAN+rVV10": 4.09, "HSE06-D3(BJ)": 4.89}, "band_edges_from_the_vacuum_eV": {"r²SCAN+rVV10": {"highest_filled": -5.45, "lowest_empty": -1.36}, "HSE06-D3(BJ)": {"highest_filled": -6.1, "lowest_empty": -1.22}}, "dipole_e_Å": 0.0, "positions_Å": "O58 5.91 2.96 8.12; Mg74 5.91 2.96 10.20; O85 4.43 1.48 10.24; O86 4.43 4.44 10.24; O89 7.40 1.48 10.24; O90 7.40 4.44 10.24"}, {"state": "the surface with 2 Cl on its Mg atom and 2 H on its O atoms", "formula": "Mg₄₈H₂O₄₈Cl₂", "bonded_neighbours_Å": {"Mg74": "O89 1.98, O85 1.99, Cl99 2.37, Cl100 2.37", "H97": "O90 0.98", "H98": "O86 0.98"}, "bonds_that_tie_it_to_the_surface_Å": {"Mg74": [1.98, 1.99]}, "ligands'_bonds_to_metal_atoms_Å": ["Cl: Cl99–Mg74 2.37", "Cl: Cl100–Mg73 2.51, Cl100–Mg74 2.37"], "rise_from_its_starting_place_Å": 1.2, "bader_charges_e": {"Mg74": 1.72, "Cl99": -0.81, "Cl100": -0.89, "sum over the ligands": -1.69}, "gap_eV": {"r²SCAN+rVV10": 4.16, "HSE06-D3(BJ)": 4.97}, "dipole_e_Å": -0.8}, {"state": "the surface with 2 Cl and 1 PEt₃ on its Mg atom and 2 H on its O atoms", "formula": "Mg₄₈PC₆H₁₇O₄₈Cl₂", "other_starts_relaxed_by_dft_lie_higher_by_eV": [0.13, 0.27, 0.32, 0.47], "bonded_neighbours_Å": {"Mg74": "O85 2.01, O86 2.01, Cl99 2.51, Cl100 2.52", "H97": "O90 0.98", "H98": "O89 0.98"}, "bonds_that_tie_it_to_the_surface_Å": {"Mg74": [2.01, 2.01]}, "ligands'_bonds_to_metal_atoms_Å": ["Cl: Cl99–Mg74 2.51, Cl99–Mg75 2.77", "Cl: Cl100–Mg73 2.76, Cl100–Mg74 2.52", "PEt₃: P101–Mg70 2.98, P101–Mg74 3.16"], "rise_from_its_starting_place_Å": 1.11, "bader_charges_e": {"Mg74": 1.74, "Cl99": -0.83, "Cl100": -0.83, "P101": 1.44, "sum over the ligands": -1.71}, "gap_eV": {"r²SCAN+rVV10": 4.16, "HSE06-D3(BJ)": 4.89}, "band_edges_from_the_vacuum_eV": {"r²SCAN+rVV10": {"highest_filled": -5.72, "lowest_empty": -1.56}, "HSE06-D3(BJ)": {"highest_filled": -6.36, "lowest_empty": -1.47}}, "dipole_e_Å": -0.21, "positions_Å": "Mg70 2.82 2.96 10.19; Mg73 5.83 -0.05 10.31; Mg74 5.20 2.96 11.31; Mg75 5.83 5.97 10.31; O85 4.35 1.47 10.27; O86 4.35 4.44 10.27; O89 7.60 1.45 10.30; O90 7.60 4.47 10.30; H97 7.29 4.43 11.23; H98 7.29 1.48 11.23; Cl99 6.13 4.77 12.79; Cl100 6.13 1.14 12.78; P101 2.64 2.97 13.16; C102 2.97 4.40 14.26; C103 2.73 5.74 13.56; C104 0.78 2.95 13.09; C105 0.01 2.93 14.40; C106 2.99 1.55 14.27; C107 2.73 0.20 13.61; H108 4.02 4.32 14.55; H109 2.37 4.31 15.16; H110 3.47 5.88 12.76; H111 1.73 5.81 13.14; H112 2.86 6.57 14.26; H113 0.51 3.84 12.50; H114 0.52 2.08 12.48; H115 0.23 3.80 15.02; H116 -1.07 2.94 14.20; H117 0.22 2.03 14.98; H118 2.40 1.65 15.19; H119 4.04 1.63 14.55; H120 1.71 0.12 13.22; H121 2.88 -0.62 14.31; H122 3.44 0.05 12.79"}, {"state": "PEt₃", "formula": "PC₆H₁₅", "other_starts_relaxed_by_dft_lie_higher_by_eV": [0.1], "bader_charges_e": {"P1": 1.51}}, {"state": "the surface without its Mg atom and with 2 H in its place", "formula": "Mg₄₇H₂O₄₈", "other_starts_relaxed_by_dft_lie_higher_by_eV": [0.28], "bonded_neighbours_Å": {"H96": "O84 0.97", "H97": "O89 0.97", "O89": "H97 0.97, Mg78 2.12, Mg42 2.19, Mg74 2.20, Mg77 2.20", "O84": "H96 0.97, Mg69 2.12, Mg37 2.19, Mg70 2.20, Mg73 2.20", "O58": "Mg10 2.01, Mg42 2.04, Mg37 2.04, Mg38 2.06, Mg41 2.06", "O88": "Mg76 2.01, Mg73 2.05, Mg77 2.05, Mg41 2.10", "O85": "Mg71 2.01, Mg70 2.05, Mg74 2.05, Mg38 2.10"}, "gap_eV": {"r²SCAN+rVV10": 3.96, "HSE06-D3(BJ)": 4.78}, "dipole_e_Å": 0.04, "positions_Å": "O58 5.91 2.96 8.05; O84 4.41 1.46 10.28; O85 4.33 4.55 10.27; O88 7.50 1.37 10.27; O89 7.42 4.46 10.28; H96 5.07 2.12 10.54; H97 6.75 3.80 10.54"}, {"state": "MgCl₂(PEt₃)", "formula": "MgPC₆H₁₅Cl₂", "other_starts_relaxed_by_dft_lie_higher_by_eV": [0.1], "bonded_neighbours_Å": {"Mg1": "Cl3 2.22, Cl2 2.22, P4 2.58"}, "bader_charges_e": {"Mg1": 1.68, "Cl2": -0.87, "Cl3": -0.87, "P4": 1.45}, "homo_lumo_gap_eV": {"r²SCAN+rVV10": 5.56, "HSE06-D3(BJ)": 6.22}, "positions_Å": "Mg1 7.24 10.93 9.38; Cl2 6.31 11.63 7.49; Cl3 7.03 10.86 11.59; P4 9.40 9.77 8.57; C5 10.76 9.58 9.79; C6 10.36 8.68 10.96; C7 9.10 8.08 7.91; C8 10.32 7.33 7.39; C9 10.15 10.68 7.17; C10 10.35 12.16 7.49; H11 10.99 10.58 10.15; H12 11.65 9.20 9.28; H13 11.16 8.65 11.70; H14 9.46 9.05 11.45; H15 10.18 7.65 10.63; H16 8.61 7.52 8.71; H17 8.35 8.21 7.12; H18 10.80 7.87 6.57; H19 10.03 6.35 7.02; H20 11.06 7.18 8.17; H21 11.09 10.21 6.89; H22 9.46 10.58 6.33; H23 9.40 12.65 7.70; H24 11.01 12.31 8.34; H25 10.80 12.68 6.64"}, {"state": "HCl", "formula": "HCl", "bonded_neighbours_Å": {"H1": "Cl2 1.28"}, "bader_charges_e": {"H1": 0.29, "Cl2": -0.29}}, {"state": "H₂O", "formula": "H₂O", "bonded_neighbours_Å": {"H1": "O2 0.96"}, "bader_charges_e": {"H1": 0.57, "O2": -1.14}}]}, "run_times": ["r²SCAN+rVV10 relaxation in our DFT code, with the learned potential PET-MAD choosing the steps, 11 runs (96 to 122 atoms): 30 to 132 s each on 16 vCPUs (AMD EPYC, AMD EPYC 9755, Intel Xeon).", "r²SCAN+rVV10 single point in our DFT code, with a search for lower electronic states, 11 runs (96 to 122 atoms): 42 to 140 s each on 16 vCPUs (AMD EPYC, AMD EPYC 9755, Intel Xeon, Intel Xeon 6975P-C).", "search for low forms with the learned potential PET-MAD and D3(BJ), 19 runs (97 to 124 atoms): 858 to 2,909 s each on 16 vCPUs (AMD EPYC, Intel Xeon).", "search for low forms with the learned potential PET-MAD and D3(BJ) (96 atoms): 1,757 s on 32 vCPUs (AMD EPYC).", "rev-vdW-DF2 single point in our DFT code, with a search for lower electronic states, 5 runs (96 to 122 atoms): 24 to 119 s each on 16 vCPUs (AMD EPYC, AMD EPYC 9755, Intel Xeon).", "RPBE single point in our DFT code, with a search for lower electronic states, 5 runs (96 to 122 atoms): 19 to 72 s each on 16 vCPUs (AMD EPYC, AMD EPYC 9755, Intel Xeon).", "HSE06-D3(BJ) single point in our DFT code, with a search for lower electronic states, 2 runs (96 to 122 atoms): 13 to 17 s each on one H100.", "ωB97M-V single point in our DFT code, with a search for lower electronic states, 3 runs (96 to 97 atoms): 21 to 29 s each on one H200.", "HSE06-D3(BJ) single point in our DFT code, with a search for lower electronic states (100 atoms): 380 s on 16 vCPUs (Intel Xeon).", "ωB97M-V single point in our DFT code, with a search for lower electronic states (100 atoms): 949 s on 16 vCPUs (AMD EPYC).", "ωB97M-V single point in our DFT code, with a search for lower electronic states (122 atoms): 29 s on one H100.", "search for a molecule's low forms with the learned potential OrbMol-v2, 4 runs (2 to 25 atoms): 8 to 151 s each on 8 vCPUs (AMD EPYC, Intel Xeon).", "r²SCAN+rVV10 relaxation of a molecule in our DFT code, with the learned potential OrbMol-v2 choosing the steps, 6 runs (2 to 25 atoms): 13 to 163 s each on 16 vCPUs (AMD EPYC, Intel Xeon).", "r²SCAN+rVV10 single point of a molecule in our DFT code, with a search for lower electronic states, 4 runs (2 to 22 atoms): 32 to 63 s each on 8 vCPUs (AMD EPYC).", "rev-vdW-DF2 single point of a molecule in our DFT code, with a search for lower electronic states, 3 runs (2 to 22 atoms): 18 to 40 s each on 8 vCPUs (AMD EPYC).", "RPBE single point of a molecule in our DFT code, with a search for lower electronic states, 3 runs (2 to 22 atoms): 9 to 18 s each on 8 vCPUs (AMD EPYC).", "HSE06-D3(BJ) single point of a molecule in our DFT code, with a search for lower electronic states (22 atoms): 15 s on one H200.", "ωB97M-V single point of a molecule in our DFT code, with a search for lower electronic states (22 atoms): 21 s on one H200.", "HSE06-D3(BJ) single point in our DFT code, with a search for lower electronic states, 2 runs (97 atoms): 15 to 19 s each on one H200.", "r²SCAN+rVV10 single point of a molecule in our DFT code, with a search for lower electronic states, 2 runs (25 atoms): 43 to 75 s each on 16 vCPUs (AMD EPYC, Intel Xeon).", "rev-vdW-DF2 single point of a molecule in our DFT code, with a search for lower electronic states (25 atoms): 98 s on 16 vCPUs (Intel Xeon).", "RPBE single point of a molecule in our DFT code, with a search for lower electronic states (25 atoms): 49 s on 16 vCPUs (Intel Xeon).", "HSE06-D3(BJ) single point of a molecule in our DFT code, with a search for lower electronic states (25 atoms): 190 s on 16 vCPUs (Intel Xeon).", "ωB97M-V single point of a molecule in our DFT code, with a search for lower electronic states (25 atoms): 444 s on 16 vCPUs (Intel Xeon).", "HSE06-D3(BJ) single point of a molecule in our DFT code, with a search for lower electronic states, 2 runs (2 to 3 atoms): 17 to 20 s each on 8 vCPUs (AMD EPYC).", "ωB97M-V single point of a molecule in our DFT code, with a search for lower electronic states, 2 runs (2 to 3 atoms): 60 to 66 s each on 8 vCPUs (AMD EPYC).", "r²SCAN+rVV10 single point of the bulk crystal in our DFT code, with a search for lower electronic states (2 atoms): 5 s on 16 vCPUs (AMD EPYC).", "rev-vdW-DF2 single point of the bulk crystal in our DFT code, with a search for lower electronic states (2 atoms): 4 s on 16 vCPUs (AMD EPYC).", "RPBE single point of the bulk crystal in our DFT code, with a search for lower electronic states (2 atoms): 4 s on 16 vCPUs (AMD EPYC).", "HSE06-D3(BJ) single point of the bulk crystal in our DFT code, with a search for lower electronic states (2 atoms): 14 s on one H200.", "ωB97M-V single point of the bulk crystal in our DFT code, with a search for lower electronic states (2 atoms): 16 s on one H100."]}